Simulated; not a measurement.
{"formula": "ZnSc2S4", "space_group": "Fd-3m", "property": "point defect", "of": {"defect": "Zn on Sc's site"}, "method": {"name": "r²SCAN supercell at one k-point, searched from several starting structures in PBEsol, corrected for its size, and set against HSE06's band edges", "program": "VASP 6.6.1, with our DFT code for the band edges and the permittivity, and pydefect 0.10.1 for the correction", "known_error": "This sort of defect wasn't checked systematically, but donors' levels deeper than 0.1 eV were 0.4 eV from measured ones on average, and anion vacancies' 0.6 eV, and localised holes were up to 0.8 eV too deep; formation energies were 0.5 eV off for Schottky and Frenkel pairs, nearly all in halides, and a like calculation of neutral oxygen vacancies was 0.8 eV off."}, "notes": ["Charges from +1 to −1 were calculated, in a supercell of 56 atoms whose images lie 10.5 Å apart. There, at one mean-value k-point, away from Γ, VASP relaxed nine defect structures with PBEsol, and then, with r²SCAN, the best at each charge that the defect held. A relaxation stops, often at its first step in the second functional, once it is predicted to gain under 4 meV more in the first or 8 meV in the second, and that gain is counted. One that runs out of steps may have up to 50 meV left. The size correction (after Kumagai and Oba) uses a static permittivity of 15.4."], "caution": "Some of these results are doubtful; see the notes after them.", "values": {"host_band_gap_eV": 1.57, "stable_charges": [1, 0, -1], "transition_levels": [{"charges": "+1/0", "above_valence_band_eV": 0.1, "below_conduction_band_eV": 1.47}, {"charges": "0/-1", "above_valence_band_eV": 0.24, "below_conduction_band_eV": 1.33}], "formation_energy_with_fermi_level_at_valence_band_top_eV": {"+1": 1.83, "0": 1.93, "-1": 2.17}, "formation_energy_with_fermi_level_in_mid_gap_eV": 1.39, "growth_for_these_energies": {"favours_the_defect": "most", "chemical_potentials_from_elements_at_0_K_eV": {"Zn": -1.96, "Sc": -5.49}, "in_equilibrium_with": ["elemental S", "solid Sc₂S₃ from the Materials Project", "solid ZnS from the Materials Project"]}, "opposite_growth": {"chemical_potentials_from_elements_at_0_K_eV": {"Zn": -0.05, "Sc": -2.62}, "in_equilibrium_with": ["solid Sc₂S₃ from the Materials Project", "solid ZnS from the Materials Project", "solid Sc₃S₄ (structure by analogy)"], "adds_to_formation_energy_eV": 0.96}, "unpaired_electrons": {"+1": 0, "0": 1, "-1": 0}}, "structure": {"origin_choice": 2, "cell": {"a": 10.491}, "sites": [["Zn", "8a", 0.125, 0.125, 0.125], ["Sc", "16d", 0.5, 0.5, 0.5], ["S", "32e", 0.2545, 0.2545, 0.2545]], "relaxed_in": "r²SCAN", "starting_structure": "a calculated one from the Materials Project"}, "ground_state": {"method": "r²SCAN", "program": "our DFT code", "energy_above_hull_meV_per_atom": 3, "magnetic_order": "none"}, "notes_on_the_results": {"notes": ["Aligned by the mean electrostatic potential, HSE06's valence-band top lies 0.35 eV below r²SCAN's, and its conduction-band bottom 0.28 eV above r²SCAN's, whose gap is 0.94 eV with the supercell's settings. Unless it is said below, a deep level stays put while those edges move, so its depth changes by that edge's shift.", "At the level (0/−1) the hole is localised on a single S (one with 2 Sc and 2 Zn neighbours). Its energy is taken from the orbital that it empties, in the distorted cell with that orbital filled, since r²SCAN would spread it out, and moves with the valence-band top from r²SCAN to HSE06. In our tests holes that spread this far over their neighbours came out 0.2 to 0.3 eV too deep in a cell of the usual size. So this acceptor may really be shallow.", "At a charge of −1, it has 6 S at 2.52 to 2.58 Å, where Sc had 6 S at 2.58 Å. At a charge of +1, it has 5 S at 2.26 to 2.68 Å, where Sc had 6 S at 2.58 Å (of which 1 S is now 3.49 Å away), and lies 1.0 Å off the site, and 2 S atoms have moved 0.7 to 0.8 Å towards the defect's site, and two S have formed a bond of 2.13 Å. At a charge of 0 the defect has the localised hole. 49% of its orbital is on one S, with 7% on another S nearby. The first S's 2 bonds to Zn, of 2.32 to 2.56 Å, lengthen by between 0.01 and 0.55 Å, and its 2 bonds to Sc, of 2.56 Å, lengthen by 0.06 Å. The S moves 0.29 Å relative to those neighbours.", "These energies put the crystal 3 meV per atom above its competing phases of other formulas, which is within the functional's error, so it is taken as level with them, which narrows the chemical potentials' range or fixes them.", "The following capture's numbers are only for information, and aren't settled, since the carrier is loosely trapped, and in GaN such a one's emission came out 0.8 eV too low. At a charge of 0 the defect can capture an electron from the conduction-band bottom, which frees 1.33 eV. The atoms then move, by 3.7 amu^½ Å in mass-weighted distance, and give 0.46 eV to phonons, so the emission peaks at 0.87 eV. Of that relaxation, 0.14 eV is the correction for the cell's size, mostly for the ions' polarisation beyond it. The motion and its forces are only those within the cell. By the forces that set off that motion, the phonons' mean energy is 28 meV, and so the Huang–Rhys factor is 17. That makes the band 0.26 eV wide at half its height in the cold, and 0.38 eV at 300 K. The two states' parabolas cross 0.41 eV up, which is the classical barrier to capture without light. Any error in HSE06's gap passes into these energies.", "The level (+1/0) lies so near the valence-band top that the charge +1 may not be stable. The charge 0 is stable by only 0.07 eV, which is within this method's error, so it may not be stable at all. This Zn has no valence electron left to give once the defect's charge is −1, so at +1 the further holes are on the host's atoms. Only the nearest neighbours are listed, so longer bonds may be left out.", "The remaining notes are on the crystal's structure and ground state.", "Learned potentials relaxed some other structures of this formula and put them higher, and DFT didn't calculate them, so one may still be lower.", "At its size, the gap in r²SCAN is typically 20 to 40% too narrow, by our tests, and can be under half the real one."]}, "run_times": {"this_property": ["Our DFT code, r²SCAN single point (14 atoms, 3×3×3 k-mesh): 7 s on 4 vCPUs (AMD EPYC).", "Our DFT code, HSE06 single point (14 atoms, 4×4×4 k-mesh): 33 s on 16 vCPUs (AMD EPYC).", "Our DFT code, r²SCAN single point with band energies (14 atoms, 4×4×4 k-mesh, bands at 4 k-points): 10 s on 4 vCPUs (AMD EPYC).", "Our DFT code, r²SCAN DFPT Γ-point phonons, permittivity and Born charges with their ground state (14 atoms, 5×5×5 k-mesh, further k-points of its own for the field's response): 49 s on 16 vCPUs (AMD EPYC).", "pydefect, finite-size charge corrections, 12 runs: 2 to 3 s each on 4 vCPUs, summing to 30 s.", "Its runs, timed or not, include those on the perfect crystal, and any on an element, but not those behind its hull of competing phases."]}}